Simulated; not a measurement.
{"formula": "K2SrMnCl6", "space_group": "P2_1/c", "property": "electric field gradients and quadrupole couplings", "method": {"name": "r²SCAN+U+rVV10 (U = 1.7 eV on Mn)", "program": "dft", "known_error": "In our tests on 74 crystals, none a known magnet or with a U, 83 quadrupole couplings lay typically 10% from the measured ones, but small ones can be far off, and in four salts with nearly degenerate d orbitals Fe's Mössbauer splittings were mostly 1.6 to 3 times too large."}, "notes": ["The gradients are for atoms at rest. Vzz is the tensor's principal value of largest size. A coupling is the size of eQVzz/h, for the isotope's tabulated quadrupole moment Q (Stone, IAEA, INDC(NDS)-0833, 2021). A site's number counts its element's sites in the structure's order.", "The gradients are those of the magnetic state, whose order, uneven filling of the orbitals or slight distortion can give a site a gradient or an asymmetry that the structure's symmetry forbids. Where it makes a site's atoms differ, the largest is given. An NQR line leaves out the hyperfine field of that order, which would split it.", "The remaining notes are on the crystal's structure and ground state.", "In our tests on five chlorides and bromides, the gap in r²SCAN with a U was up to 1.5 eV too narrow.", "r²SCAN+U+rVV10 can choose the wrong magnetic order, or give one to a crystal that really has none."], "caution": "The crystal's structure or ground state is in some doubt; see the notes after the results.", "structure": {"cell": {"a": 7.099, "b": 7.518, "c": 12.438, "beta": 124.12}, "sites": [["K", "4e", 0.279, 0.0765, 0.7527], ["Sr", "2a", 0, 0, 0], ["Mn", "2d", 0.5, 0, 0.5], ["Cl", "4e", 0.1613, 0.0285, 0.2666], ["Cl", "4e", 0.2587, 0.6821, 0.0521], ["Cl", "4e", 0.3798, 0.2111, 0.0552]], "relaxed_in": "r²SCAN+U+rVV10 (U = 1.7 eV on Mn)", "starting_structure": "a calculated one from the Alexandria database"}, "values": {"sites": {"K": {"Vzz_1e21_V_per_m2": -0.91, "asymmetry": 0.39, "isotope": "39K", "quadrupole_coupling_size_MHz": 1.32, "highest_NQR_line_MHz": 0.677}, "Sr": {"Vzz_1e21_V_per_m2": 0.58, "asymmetry": 0.8, "isotope": "87Sr", "quadrupole_coupling_size_MHz": 4.25, "highest_NQR_line_MHz": 0.671}, "Mn": {"Vzz_1e21_V_per_m2": 0.6, "asymmetry": 0.31, "isotope": "55Mn", "quadrupole_coupling_size_MHz": 4.75, "highest_NQR_line_MHz": 1.4}, "Cl1": {"Vzz_1e21_V_per_m2": 5.9, "asymmetry": 0.23, "Vzz_axis": "towards a neighbouring Mn", "isotope": "35Cl", "quadrupole_coupling_size_MHz": 11.7, "highest_NQR_line_MHz": 5.88}, "Cl2": {"Vzz_1e21_V_per_m2": 5.66, "asymmetry": 0.08, "Vzz_axis": "towards a neighbouring Mn", "isotope": "35Cl", "quadrupole_coupling_size_MHz": 11.2, "highest_NQR_line_MHz": 5.6}, "Cl3": {"Vzz_1e21_V_per_m2": 5.71, "asymmetry": 0.16, "Vzz_axis": "towards a neighbouring Mn", "isotope": "35Cl", "quadrupole_coupling_size_MHz": 11.3, "highest_NQR_line_MHz": 5.66}}}, "ground_state": {"method": "r²SCAN+U+rVV10", "program": "dft", "energy_above_hull_meV_per_atom": 31, "magnetic_order": "antiferromagnetic", "kind_of_order_is_decided_in_this_method": false}, "notes_on_the_results": {"notes": ["By Löwdin's projections, Cl1's p orbital along the axis of Vzz holds 1.83 electrons, and the two across it 1.91 each on average; Cl2's p orbital along the axis of Vzz holds 1.83 electrons, and the two across it 1.91 each on average; Cl3's p orbital along the axis of Vzz holds 1.83 electrons, and the two across it 1.91 each on average. These counts move charge from anions to cations, so they compare only between sites with like neighbours, and to about 0.03 electron. In our tests an imbalance of under 0.2 electron followed the gradient poorly.", "The remaining notes are on the crystal's structure and ground state.", "The magnetic order is undecided, since the lowest states are too close to rank with confidence. The spins lie 7.1 Å or more apart and hardly couple, so they would be paramagnetic at all but the lowest temperatures."]}, "run_times": {"this_property": ["r²SCAN+U+rVV10 single point with electric field gradients (20 atoms, 72 k-points, spin-polarised): 2.1 min on 16 vCPUs (Intel Xeon).", "r²SCAN+U+rVV10 single point (20 atoms, 72 k-points, spin-polarised): 79 s on 16 vCPUs (Intel Xeon).", "Together these used 55 vCPU-minutes."]}}